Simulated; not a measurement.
{"formula": "Ag2GaAl", "space_group": "C2/c", "property": "orbital make-up of the electronic states", "method": {"name": "r²SCAN, with Löwdin's projections of the states", "program": "our DFT code", "known_error": "In our tests on 61 crystals, our DFT code and VASP agreed within 0.05 eV on a centre and 1 point on a share nine times in ten, but another choice of orbitals often changes a share by 10 to 60% of itself, and typically moves a centre by 0.1 eV, or by 0.3 for an early metal's d and 0.7 for a metal's p."}, "notes": ["Our DFT code projects the states on free atoms' orbitals, made orthogonal by Löwdin's method, and our own script averages over energy, so counts and shares are approximate.", "A shell's centre is the mean energy of the middle 80% of its filled states, over all its element's atoms, and its marks are the means around their 10% and 90% points. Its count includes its share of the bonds, so a formally empty shell has one too.", "Energies are from the Fermi level, and states are counted down to −12 eV, or −17 for Ga 4s, Ga 4p and Al 3p. A shell may have gaps between its marks, so its centre is a mean and needn't be a level. Weight in a distant band can pull a mark far out, and the centre too.", "Densities of states are of both spins, and are converged to about 5%, except beside narrow peaks and in dips. Those at the Fermi level are averaged over about 0.1 eV, so beside a steep edge they take in its tail.", "The rest of the states lies in shells that aren't named, such as most elements' outer s, or in no orbital, as between the atoms. Most metals' empty p shells aren't projected on, so their neighbours' counts and shares take in part of that weight."], "values": {"filled_shells": {"Ag 4d": {"electrons_per_atom": 9.8, "centre_eV": -5.62, "lower_mark_eV": -6.8, "upper_mark_eV": -4.3}, "Ga 4s": {"electrons_per_atom": 1.3, "centre_eV": -6.21, "lower_mark_eV": -9.9, "upper_mark_eV": -1.2}, "Ga 4p": {"electrons_per_atom": 2.3, "centre_eV": -4.07, "lower_mark_eV": -8.2, "upper_mark_eV": -0.8}, "Al 3p": {"electrons_per_atom": 2.3, "centre_eV": -4.22, "lower_mark_eV": -8.5, "upper_mark_eV": -0.8}}, "states_at_the_fermi_level_per_eV_per_atom": 0.26, "mean_states_per_eV_per_atom_in_ranges_from_the_fermi_level": {"−1.5 to 0 eV": 0.28, "−0.3 to 0 eV": 0.25, "0 to 0.3 eV": 0.25, "0 to 1.5 eV": 0.28}, "shares_at_the_fermi_level_percent": {"Ga 4p": 28, "Al 3p": 27, "Ga 4s": 11, "Ag 4d": 10, "the rest": 25}, "states_at_the_fermi_level_per_eV_per_atom_of_its_element": {"Ag 4d": 0.052, "Ga 4s": 0.11, "Ga 4p": 0.29, "Al 3p": 0.28}}, "structure": {"cell": {"a": 5.756, "b": 9.53, "c": 5.629, "beta": 120.43}, "sites": [["Ag", "8f", 0.2464, 0.0505, 0.241], ["Ga", "4e", 0, 0.2986, 0.25], ["Al", "4e", 0, 0.7967, 0.25]], "relaxed_in": "r²SCAN", "starting_structure": "a calculated one from the Alexandria database"}, "ground_state": {"method": "r²SCAN", "program": "our DFT code", "energy_above_hull_meV_per_atom": 38, "magnetic_order": "none"}, "notes_on_the_results": {"notes": ["Within 1.5 eV of the Fermi level the density of states, per eV and atom and averaged over about 0.1 eV, is highest (0.35) at the lower end of that range. Within 1.5 eV of the Fermi level it is lowest (0.23) at +0.30 eV."]}, "run_times": {"this_property": ["Our DFT code, r²SCAN single point with density of states (8 atoms, 8×8×8 k-mesh, 3,150-point k-mesh for the density of states): 36 s on 16 vCPUs (AMD EPYC)."]}}